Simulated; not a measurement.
{"formula": "Zn4Se3S", "space_group": "P-43m", "property": "point defect", "of": {"defect": "F on Se's site"}, "method": {"name": "HSE06 supercell at one k-point, with the atoms relaxed from where r²SCAN left them after a search in PBEsol, and corrected for its size, with r²SCAN's changes of energy in a larger supercell of 96 atoms", "program": "VASP 6.6.1, with our DFT code for the band gap and the permittivities, and pydefect 0.10.1 for the correction", "known_error": "Twenty donors' levels were 0.13 eV from measured ones on average, but the eight deeper than 0.1 eV were 0.3 off and the worst 1.2; those tests had no larger supercell and no relaxation in the hybrid."}, "notes": ["Charges from +1 to −1 were calculated, in a supercell of 48 atoms whose images lie 9.7 Å apart. There, at one mean-value k-point, away from Γ, VASP relaxed ten defect structures with PBEsol, and then, with r²SCAN, the best at each charge that the defect held. A relaxation stops, often at its first step in the second functional, once it is predicted to gain under 4 meV more in the first or 8 meV in the second, and that gain is counted. One that runs out of steps may have up to 50 meV left. The size correction (after Kumagai and Oba) uses a static permittivity of 9.3.", "Only the nearest neighbours are listed, so longer bonds may be left out.", "The remaining notes are on the crystal's structure and ground state.", "The gap in r²SCAN is typically 20 to 30% too narrow, by our tests."], "caution": "Some of these results are doubtful; see the notes after them.", "structure": {"cell": {"a": 5.597}, "sites": [["Zn", "4e", 0.2436, 0.2436, 0.2436], ["Se", "3c", 0, 0.5, 0.5], ["S", "1a", 0, 0, 0]], "relaxed_in": "r²SCAN", "starting_structure": "an ordered model of a disordered alloy, made by putting other elements into a structure from the Materials Project or the Crystallography Open Database and relaxing it with the learned potential PET-OMat"}, "values": {"host_band_gap_eV": 2.58, "stable_charges": [1, -1], "transition_levels": [{"charges": "+1/-1", "above_valence_band_eV": 2.14, "below_conduction_band_eV": 0.44}]}, "ground_state": {"method": "r²SCAN", "program": "our DFT code", "energy_above_hull_meV_per_atom": 7, "magnetic_order": "none"}, "notes_on_the_results": {"notes": ["VASP then relaxed the perfect cell and four of the defect's structures in HSE06, on the same lattice. The perfect cell's atoms hardly moved. The valence-band top is the perfect cell's highest level, moved by r²SCAN's step from its k-point to the true top, and the gap of 2.6 eV is HSE06's by our DFT code.", "With r²SCAN, VASP also relaxed the states that are stable or nearly so in a larger supercell, of 96 atoms whose images lie 13.7 Å apart, and corrected them likewise. That changed their energies by 0.00 eV at +1, −0.07 eV at 0 and −0.04 eV at −1. HSE06 wasn't run in that cell, and its energies at those charges are given the same changes.", "As the Fermi level rises through the gap, the defect's charge goes from +1 to −1. (+1/−1) lies 2.14 eV above the valence-band top and 0.44 eV below the conduction-band bottom. It takes more than one electron at once (negative U), and there the charge 0 lies 0.34 eV higher.", "Counting from the valence-band top, the study from r²SCAN's energies, in the same gap, has (+1/−1) at 2.01 eV.", "At a charge of +1, it has 2 Zn at 2.01 Å, where Se had 4 Zn at 2.45 Å, and lies 0.6 Å off the site. At a charge of −1, it has 2 Zn at 1.98 Å, where Se had 4 Zn at 2.45 Å, and lies 1.2 Å off the site, and 2 Zn atoms have moved 0.7 to 0.8 Å towards the defect's site.", "The defect's own relaxation in HSE06 gained 0.01 eV at +1, 0.01 eV at 0 and 0.01 eV at −1.", "The following capture's numbers are only for information, and aren't settled, since one of its two states isn't counted as stable. At a charge of −1 the defect can capture a hole from the valence-band top, which frees 1.80 eV. The atoms then move, by 5.3 amu^½ Å in mass-weighted distance, and give 0.77 eV to phonons, so the emission peaks at 1.03 eV. Of that relaxation, 0.10 eV is the correction for the cell's size, mostly for the ions' polarisation beyond it. The motion and its forces are only those within the cell. By the forces that set off that motion, the phonons' mean energy is 24 meV, and so the Huang–Rhys factor is 32. That makes the band 0.32 eV wide at half its height in the cold, and 0.49 eV at 300 K. The two states' parabolas cross 0.34 eV up, which is the classical barrier to capture without light. Any error in HSE06's gap passes into these energies. This capture is at the level (0/−1), 1.80 eV above the valence-band top and 0.79 eV below the conduction-band bottom. That isn't among the levels above, since the state at a charge of 0 misses being stable by 0.34 eV where it comes nearest. In that state, with one unpaired electron and 49% of the atoms' spin on two Zn, it has 2 Zn at 2.02 Å, where Se had 4 Zn at 2.45 Å, and lies 0.8 Å off the site.", "HSE06 often makes so wide a gap too narrow, by a few tenths of an eV or, in the widest, by over 2 eV, so levels may lie further from one edge or both than is given, and one just inside the true gap may be missed."]}, "run_times": {"this_property": ["Our DFT code, r²SCAN single point (8 atoms, 54 k-points): 5 s on 4 vCPUs (AMD EPYC).", "Our DFT code, HSE06 single point (8 atoms, 54 k-points): 9 s on 16 vCPUs (AMD EPYC).", "Our DFT code, r²SCAN single point with band energies (8 atoms, 108 k-points, bands at 4 k-points): 7 s on 4 vCPUs (AMD EPYC).", "Our DFT code, r²SCAN DFPT Γ-point phonons, permittivity and Born charges with their ground state (8 atoms, 5×5×5 k-mesh, 5×5×5 k-mesh for the density and further k-points of its own for the field's response): 20 s on 16 vCPUs (AMD EPYC).", "pydefect, finite-size charge corrections, 19 runs: 2 to 5 s each on 4 vCPUs (AMD EPYC), summing to 45 s.", "Its runs, timed or not, include those on the perfect crystal, and the semilocal search for the defect's structures."]}}